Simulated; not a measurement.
{"title": "First ligand exchange, on amorphous InGaZnO₄ with 6.9 OH per nm²: SnMe₄ binds at O–H and loses Me as CH₄", "sort": "first ligand exchange", "process": "Steps of this sort occur in a precursor's half-cycle of atomic layer deposition. These molecules and this surface are one of many combinations that were calculated for comparison, and need not be a working process.", "equation": "O–H* + SnMe₄ → O–SnMe₃* + CH₄", "notation": "A star marks what is bound to the surface. Me is methyl.", "surface": "amorphous InGaZnO₄ with 6.9 OH per nm²", "molecules": ["SnMe₄, tetramethyltin", "CH₄, methane"], "series": [{"series": "on several surfaces: SnMe₄ binds at X–H and loses Me as CH₄", "what_changes": "the surface", "here": "amorphous InGaZnO₄ with 6.9 OH per nm²"}, {"series": "on amorphous InGaZnO₄ with 6.9 OH per nm²: SnL₄ binds at O–H and loses L as HL", "what_changes": "the ligand L", "here": "Me"}], "method": {"slab": "The slab was cut from a glass that the learned potential PET-MAD-S 1.6 quenched from the melt, and that r²SCAN+rVV10 relaxed to zero stress. Its lower part is held, and carries three split water molecules. That potential placed the water, and annealed the slab, and r²SCAN+rVV10 then chose among several forms. This is one patch of 1.2 nm² of one glass, whose sites differ from each other and from other patches'. For this record DFT relaxed all but the 49 held atoms of the slab's 105 (Ga₁₂In₁₂Zn₁₂H₁₄O₅₅), in a periodic cell of 10.83 by 10.76 Å at 88° (1.16 nm²) that is 30 Å high. Any DFT that went into making the slab beforehand, as for its lattice constants, was done in our DFT code, another plane-wave PAW code.", "dft": "Plane-wave PAW DFT in VASP 6.6.1, with a cutoff of 500 eV, the Γ point alone, Gaussian smearing of 0.01 eV and a dipole correction. Each gas is one molecule in a box, at the same cutoff. The PAW datasets are VASP's C_GW_new, Ga_d, H_GW, In_d, O_GW_new, Sn_d and Zn_GW, whose projectors are applied in real space on slabs. Structures were converged on r²SCAN+rVV10's own forces, to 0.03 eV/Å unless a doubt says otherwise, by our optimiser, in which a learned potential only chooses the next point. Each energy is then a single point from a fresh start, with its total moment held at a whole number. Where a closed shell on a slab had orbitals that polarise easily, or a narrow gap, a start with opposed moments was tried too, and a triplet if that won, if the gap was narrow or, in r²SCAN+rVV10, if one atom had filled and empty levels close together. A molecule with a small gap was tried at other total moments. Other methods began from r²SCAN+rVV10's moments, and on a slab kept an open shell's total. The lowest state is given, and that search can miss a lower one. The values in HSE06-D3(BJ), rev-vdW-DF2 and RPBE are such single points on r²SCAN+rVV10's structures, and not those methods' own minima or saddles. RPBE has no dispersion term, so can put a state that dispersion binds, as it does a large adsorbed molecule, far too high. The values on a finer k-mesh are single points on the same structures. Short launches in RPBE start each run, seed its spins, and print the charges of r²SCAN+rVV10's orbitals, which they then hold still. Their energies and forces, of which VASP can warn, aren't used.", "search": "Paths were searched with the potential PET-MAD (PET-MAD-S 1.6, learned from r²SCAN without spin), with D3(BJ) added. From 32 choices of reacting atoms it relaxed 208 poses with the bonds half made, tried to climb from 32 of them to saddles, and drove the bonds from 20 other starts, and found 46 paths, repeats included. The choices were of these sorts: at an OH bonded to one Ga, with that group's own hydrogen; at an OH bonded to two Zn, with that group's own hydrogen; at an OH bonded to one Ga and one In, with that group's own hydrogen; at an OH bonded to one Ga, with the proton of a neighbour, an OH bonded to one Ga; at an OH bonded to two Zn, with the proton of a neighbour, an OH bonded to one In and one Zn; at an OH bonded to one Ga, with the proton of a neighbour, an OH bonded to two Zn; at an OH bonded to one Ga and one In, with the proton of a neighbour, an OH bonded to one Ga and one In; at an OH bonded to one Ga and one In, with that group's own hydrogen, from a start that also touches an OH bonded to two Zn; and 3 more. A second learned potential made 188 further searches for saddles and relaxed 200 poses of the adsorbed gas. 9 of the lowest paths were then tried in DFT. The record gives one that runs downhill from the gas if there is one, and otherwise the lowest, preferring those without side reactions. Each saddle has a negative curvature in DFT, and was followed down on both sides. A lower path, or another reaction altogether, may exist. Any barrier between the gas and the path's start wasn't searched for in DFT.", "zero_point_terms": "They are harmonic, from the vibrations of 15 atoms at and around the reacting bonds, with all the others held. Each is for r²SCAN+rVV10's own states, and needn't suit a method whose value is between others. None is given for a value whose free molecule isn't wholly among those atoms. DFT's are from central differences of 0.03 Å, which soften the turning of an X–H, so that a free H₂'s or HF's reads up to about 200i cm⁻¹. "}, "known_errors": ["This sort of step missed our check against measurements. Against 4 measured apparent activation energies, of silanes with silica's OH and of water with Al–CH₃, with zero-point terms added, r²SCAN+rVV10 was off by 0.27 eV on average (31% of their mean size), and too low in 2. On the same structures the error was 0.26 eV (30%) in HSE06-D3(BJ), 0.28 eV (33%) in rev-vdW-DF2, 0.48 eV (56%) in RPBE. Of 5 differences over 0.3 eV between those cases, r²SCAN+rVV10 had the right sign in 3, and was off by 0.45 eV (55%) on average. One reference was measured in supercritical CO₂, and one is our slope through two measured rates. No barrier of a metal precursor, or on a nitride, was checked. As a rough test of energies, one molecule's ligand exchanges in r²SCAN+rVV10 released this share of a whole cycle's measured heat, which includes the film's condensation: 72% for Al₂O₃. These checks, and any counts of repeated searches, are from calculations in our DFT code, another code. On our DFT code's structures for 81 cases, VASP's barriers and energies differed from that code's by a mean 0.016 eV in r²SCAN+rVV10 (1.4% of their mean size), by 0.009 eV or less in HSE06-D3(BJ) and RPBE (under 1%), and by 0.031 eV in rev-vdW-DF2 (3%). In the 38 quickest of 64 cases that were repeated whole, r²SCAN+rVV10's values differed by a median 0.013 eV (1%). But three of those searches ended with another path or site, and had values up to fourfold, or 1.5 eV, apart.", "In 97 random steps of this kind, searched with one potential, a second search with twice the tries found a path more than 0.1 eV lower, or one with no barrier, in 16, where barriers averaged 0.9 eV. Three slower ones hadn't ended, and neither search can find a mechanism that wasn't among its routes.", "In our DFT code, a finer k-mesh moved barriers and reaction energies by under 0.01 eV on average (under 1%), and by 0.17 eV at most.", "Energies are electronic ones, extrapolated to no smearing, with no zero-point, thermal or entropy terms and no spin–orbit coupling. They hold for this slab and coverage, and the slab's size wasn't varied for this case."], "reacting_bonds": {"site_and_mechanism": "at an OH bonded to one Ga and one In, with that group's own hydrogen, from a start that also touches an O atom bonded to two Ga and one In (as the search began, since a pair that it drew together doesn't meet on the path)", "bonds_to_form": ["H105–C111", "Sn106–O76"], "bonds_to_break": ["O76–H105", "Sn106–C111"], "pairs_that_the_search_drew_together": ["Sn106–O54"]}, "outcome": "One saddle was found on the path.", "values": [{"quantity": "barrier", "definition": "The energy of the saddle less that of the adsorbed complex. The path itself starts 0.04 eV above the latter, and no barrier between those two was calculated.", "eV": {"r²SCAN+rVV10": 1.11, "HSE06-D3(BJ)": 1.23, "rev-vdW-DF2": 1.05, "RPBE": 1.12, "r²SCAN+rVV10 on a finer k-mesh": 1.11}, "agreement": "The slab's 3 methods with dispersion span 0.18 eV, or 16% of r²SCAN+rVV10's value.", "zero_point_term_to_add_eV": {"r²SCAN+rVV10": -0.11}}, {"quantity": "saddle's energy from the gas", "definition": "The energy of the saddle less that of the reactants apart. It's negative where the saddle lies below the gas's level.", "eV": {"r²SCAN+rVV10": 0.39, "HSE06-D3(BJ)": 0.45, "rev-vdW-DF2": 0.46, "RPBE": 1.62, "r²SCAN+rVV10 on a finer k-mesh": 0.38}, "agreement": "The slab's 3 methods with dispersion agree on the sign, and span 0.07 eV, or 18% of r²SCAN+rVV10's value. RPBE, without dispersion, has the same sign as r²SCAN+rVV10."}, {"quantity": "reverse barrier", "definition": "The energy of the saddle less that of the path's end.", "eV": {"r²SCAN+rVV10": 1.81, "HSE06-D3(BJ)": 1.83, "rev-vdW-DF2": 1.7, "RPBE": 1.53, "r²SCAN+rVV10 on a finer k-mesh": 1.8}, "agreement": "The slab's 3 methods with dispersion span 0.13 eV, or 7% of r²SCAN+rVV10's value.", "zero_point_term_to_add_eV": {"r²SCAN+rVV10": -0.12}}, {"quantity": "largest rise", "definition": "Each method's own largest rise from one state to a later one, between the reactants and the products, among the states that it calculated. In r²SCAN+rVV10 it's from the adsorbed complex to the saddle.", "eV": {"r²SCAN+rVV10": 1.11, "HSE06-D3(BJ)": 1.23, "rev-vdW-DF2": 1.05, "RPBE": 1.62, "r²SCAN+rVV10 on a finer k-mesh": 1.11}, "agreement": "The slab's 3 methods with dispersion span 0.18 eV, or 16% of r²SCAN+rVV10's value.", "zero_point_term_to_add_eV": {"r²SCAN+rVV10": -0.11}}, {"quantity": "adsorption energy", "definition": "The energy of the adsorbed complex less that of the reactants apart. It's negative where the gas binds, before it reacts. Only places near the reacting sites were searched.", "eV": {"r²SCAN+rVV10": -0.73, "HSE06-D3(BJ)": -0.79, "rev-vdW-DF2": -0.59, "RPBE": 0.5, "r²SCAN+rVV10 on a finer k-mesh": -0.73}, "agreement": "The slab's 3 methods with dispersion agree on the sign, and span 0.20 eV, or 27% of r²SCAN+rVV10's value. RPBE, without dispersion, has the opposite sign to r²SCAN+rVV10."}, {"quantity": "reaction energy", "definition": "The energy of the products apart less that of the reactants apart. It's negative where the step releases energy. The surface after was relaxed from this path's end, and may not be in its lowest form.", "eV": {"r²SCAN+rVV10": -1.4, "HSE06-D3(BJ)": -1.38, "rev-vdW-DF2": -1.25, "RPBE": -0.42, "r²SCAN+rVV10 on a finer k-mesh": -1.41}, "agreement": "The slab's 3 methods with dispersion agree on the sign, and span 0.15 eV, or 11% of r²SCAN+rVV10's value. RPBE, without dispersion, has the same sign as r²SCAN+rVV10."}, {"quantity": "reaction energy before anything leaves", "definition": "The energy of the path's end less that of the reactants apart.", "eV": {"r²SCAN+rVV10": -1.42, "HSE06-D3(BJ)": -1.39, "rev-vdW-DF2": -1.24, "RPBE": 0.09, "r²SCAN+rVV10 on a finer k-mesh": -1.43}, "agreement": "The slab's 3 methods with dispersion agree on the sign, and span 0.18 eV, or 13% of r²SCAN+rVV10's value. RPBE, without dispersion, has the opposite sign to r²SCAN+rVV10."}, {"quantity": "desorption energy of what leaves", "definition": "The energy of the products apart less that of the path's end. It includes the surface's relaxation afterwards, and no barrier to it was searched for.", "eV": {"r²SCAN+rVV10": 0.02, "HSE06-D3(BJ)": 0.0, "rev-vdW-DF2": -0.01, "RPBE": -0.51, "r²SCAN+rVV10 on a finer k-mesh": 0.02}, "agreement": "The slab's 3 methods with dispersion lie on both sides of zero, and span 0.03 eV.", "zero_point_term_to_add_eV": {"r²SCAN+rVV10": -0.06}}], "rate_constants": {"about": "log₁₀ of rates in s⁻¹ over one saddle at one site, by harmonic transition-state theory. Each takes its method's energies, and r²SCAN+rVV10's quantum vibrations of the atoms that the zero-point terms cover, with those under 50 cm⁻¹ raised to that. The spread is that of the methods with dispersion. It isn't the whole error, since tunnelling, other paths, anharmonic motion and the other atoms' entropy are left out. None is given where a barrier is too low for the theory, or from a molecule that the method binds by under 3kT. They haven't been checked against measurements, and aren't rates of growth or etching.", "tables": [{"of": "From the adsorbed complex over the saddle. The molecule can desorb instead, so this doesn't rank gases by how readily they react.", "rates": [{"celsius": 100, "log10_per_second": {"r²SCAN+rVV10": -1.2, "HSE06-D3(BJ)": -2.8, "rev-vdW-DF2": -0.3, "RPBE": null}, "spread_in_decades": 2.5}, {"celsius": 200, "log10_per_second": {"r²SCAN+rVV10": 1.7, "HSE06-D3(BJ)": 0.4, "rev-vdW-DF2": 2.4, "RPBE": null}, "spread_in_decades": 2.0}, {"celsius": 300, "log10_per_second": {"r²SCAN+rVV10": 3.6, "HSE06-D3(BJ)": 2.5, "rev-vdW-DF2": 4.1, "RPBE": null}, "spread_in_decades": 1.6}, {"celsius": 400, "log10_per_second": {"r²SCAN+rVV10": 4.9, "HSE06-D3(BJ)": 4.0, "rev-vdW-DF2": 5.4, "RPBE": null}, "spread_in_decades": 1.4}]}]}, "notes": ["A separate search over sites and conformers found no product of this equation alone that lies more than 0.05 eV below this path's.", "HSE06-D3(BJ)'s exact exchange is on VASP's coarser grid (PRECFOCK = Fast). "], "states": {"about": "All of these are r²SCAN+rVV10's, unless a key names another method. An atom's number is its place in the cell, and a bonded neighbour is any atom within about 1.3 times the sum of the covalent radii, which at a saddle can be a mere contact. Energies count from the surface before the step, with any arriving gas far away. An imaginary wavenumber is from DFT's curvature along a direction that the optimiser's model gave, so its size is roughly a lower limit. Stiff vibrations are the harmonic ones above 1300 cm⁻¹, of the atoms around the reacting bonds alone. A slab's gap and edges are those of the whole thin slab at its k-points, surface states and underside included, so they aren't the material's own. Where a molecule has no bound empty level, its LUMO is a state of its box. The dipole is the whole cell's, and is positive where its positive end is on top. Bader's charges are from VASP's smooth valence density, in basins that critic2 found, and in tests lay up to 0.23 e from those of our DFT code (about 6% of Si's, and 10% of H's). ", "in_order": [{"state": "the surface before the step", "is": "a minimum", "lengths_Å": {"O76–H105": 0.96}, "stiff_vibrations_per_cm": [3777], "bonded_neighbours_Å": {"O54": "Ga65 1.85, Ga51 1.91, In59 2.15", "O76": "H105 0.96, Ga65 1.88, In63 2.22", "H105": "O76 0.96"}, "bader_charges_e": {"O54": -1.3, "O76": -1.27, "H105": 0.63}, "gap_eV": {"r²SCAN+rVV10": 1.87, "HSE06-D3(BJ)": 3.0}, "band_edges_from_the_vacuum_eV": {"r²SCAN+rVV10": {"highest_filled": -5.87, "lowest_empty": -4.0}, "HSE06-D3(BJ)": {"highest_filled": -6.69, "lowest_empty": -3.68}}, "dipole_e_Å": -0.35}, {"state": "the arriving gas", "is": "a molecule of SnC₄H₁₂", "lengths_Å": {"Sn106–C111": 2.16}, "stiff_vibrations_per_cm": [1448, 1451, 3029, 3122, 3123], "bonded_neighbours_Å": {"Sn106": "C107 2.16, C111 2.16, C119 2.16, C115 2.16", "C111": "H114 1.09, H113 1.09, H112 1.09, Sn106 2.16"}, "bader_charges_e": {"Sn106": 1.55, "C111": -0.37}, "homo_lumo_gap_eV": {"r²SCAN+rVV10": 6.32, "HSE06-D3(BJ)": 6.57}}, {"state": "the adsorbed complex", "is": "a minimum off the path, the lowest that was found with the gas whole, which may lie at another site", "energy_eV": -0.73, "lengths_Å": {"Sn106–C111": 2.16, "C111–H102": 2.34, "H120–Ga65": 2.89}, "stiff_vibrations_per_cm": [1454, 1461, 3014, 3107, 3113, 3747], "bonded_neighbours_Å": {"Ga65": "O53 1.83, O54 1.85, O76 1.88, O77 1.92", "H102": "O66 0.96", "Sn106": "C107 2.15, C115 2.16, C119 2.16, C111 2.16", "C111": "H114 1.09, H112 1.09, H113 1.09, Sn106 2.16", "H120": "C119 1.09"}, "bader_charges_e": {"Ga65": 1.9, "H102": 0.61, "Sn106": 1.55, "C111": -0.3, "H120": 0.01, "sum over the atoms from the gas": 0.01}, "gap_eV": {"r²SCAN+rVV10": 1.81, "HSE06-D3(BJ)": 2.94}, "dipole_e_Å": -0.37}, {"state": "the path's start", "is": "a minimum", "energy_eV": -0.69, "lengths_Å": {"H105–C111": 2.19, "Sn106–O76": 3.52, "O76–H105": 0.97, "Sn106–C111": 2.18, "Sn106–O54": 6.04}}, {"state": "the saddle", "is": "a saddle", "energy_eV": 0.39, "lengths_Å": {"H105–C111": 1.27, "Sn106–O76": 2.85, "O76–H105": 1.41, "Sn106–C111": 2.39, "Sn106–O54": 5.57}, "angles_deg": {"O76–H105–C111": 173, "Sn106–C111–H105": 64, "H105–O76–Sn106": 48, "C111–Sn106–O76": 61}, "imaginary_wavenumber_per_cm": 742, "stiff_vibrations_per_cm": [1321, 1390, 1444, 1603, 3002, 3078, 3141], "bonded_neighbours_Å": {"O54": "Ga65 1.86, Ga51 1.91, In59 2.13", "O76": "Ga65 1.83, In63 2.10", "H105": "C111 1.27, Sn106 2.17", "Sn106": "C115 2.13, C119 2.14, C107 2.15, C111 2.39, H105 2.17", "C111": "H113 1.09, H112 1.09, H114 1.10, H105 1.27, Sn106 2.39"}, "bader_charges_e": {"O54": -1.3, "O76": -1.26, "H105": 0.34, "Sn106": 1.66, "C111": -0.52}, "gap_eV": {"r²SCAN+rVV10": 1.86, "HSE06-D3(BJ)": 2.99}, "dipole_e_Å": 0.08}, {"state": "the path's end", "is": "a minimum", "energy_eV": -1.42, "lengths_Å": {"H105–C111": 1.09, "Sn106–O76": 2.06, "O76–H105": 2.85, "Sn106–C111": 3.85, "Sn106–O54": 4.55}, "bonded_neighbours_Å": {"O54": "Ga65 1.86, Ga51 1.91, In59 2.14", "O76": "Ga65 1.87, Sn106 2.06, In63 2.18", "H105": "C111 1.09", "Sn106": "O76 2.06, C107 2.14, C115 2.14, C119 2.15", "C111": "H114 1.09, H105 1.09, H113 1.09, H112 1.09"}, "bader_charges_e": {"O54": -1.3, "O76": -1.29, "H105": 0.03, "Sn106": 1.72, "C111": -0.02}, "gap_eV": {"r²SCAN+rVV10": 1.82, "HSE06-D3(BJ)": 2.95}, "dipole_e_Å": -0.16}, {"state": "the surface after the step", "is": "a minimum", "lengths_Å": {"Sn106–O76": 2.05, "Sn106–O54": 4.85}, "bonded_neighbours_Å": {"O54": "Ga65 1.85, Ga51 1.91, In59 2.14", "O76": "Ga65 1.85, Sn106 2.05, In63 2.15", "Sn106": "O76 2.05, C107 2.13, C115 2.14, C119 2.15"}, "bader_charges_e": {"O54": -1.3, "O76": -1.29, "Sn106": 1.73}, "gap_eV": {"r²SCAN+rVV10": 1.86, "HSE06-D3(BJ)": 3.0}, "band_edges_from_the_vacuum_eV": {"r²SCAN+rVV10": {"highest_filled": -5.5, "lowest_empty": -3.64}, "HSE06-D3(BJ)": {"highest_filled": -6.31, "lowest_empty": -3.32}}, "dipole_e_Å": -0.11}, {"state": "the leaving gas", "is": "a molecule of CH₄", "lengths_Å": {"H105–C111": 1.09}, "bonded_neighbours_Å": {"H105": "C111 1.09", "C111": "H114 1.09, H112 1.09, H105 1.09, H113 1.09"}, "bader_charges_e": {"H105": 0.01, "C111": 0.01}, "homo_lumo_gap_eV": {"r²SCAN+rVV10": 9.67, "HSE06-D3(BJ)": 10.15}}]}, "structures": {"about": "Positions in Å of the reacting groups and the atoms that hold them, with the vacuum along +z. The slab is periodic in its plane, so two bonded atoms may be printed a cell apart. The minima and saddles are r²SCAN+rVV10's.", "the path's start": "Ga51 2.89 1.19 12.87; O54 4.45 1.63 13.88; In59 6.55 1.26 13.60; In63 1.47 2.54 16.12; Ga65 4.71 3.23 14.76; O76 3.59 3.15 16.27; H105 3.61 3.98 16.78; Sn106 5.09 4.70 19.05; C107 5.72 5.94 20.69; H108 6.70 6.38 20.46; H109 5.79 5.35 21.60; H110 5.00 6.74 20.84; C111 4.27 5.96 17.47; H112 4.48 6.98 17.77; H113 3.18 5.85 17.38; H114 4.75 5.81 16.50; C115 6.62 3.29 18.46; H116 6.32 2.76 17.55; H117 7.55 3.82 18.28; H118 6.76 2.56 19.26; C119 3.41 3.51 19.76; H120 3.13 2.75 19.03; H121 3.67 3.01 20.69; H122 2.55 4.16 19.95", "the saddle": "Ga51 2.89 1.19 12.87; O54 4.44 1.64 13.88; In59 6.52 1.26 13.61; In63 1.74 2.59 16.12; Ga65 4.69 3.23 14.81; O76 3.71 3.26 16.37; H105 3.84 4.54 16.96; Sn106 4.78 4.09 18.87; C107 5.18 5.58 20.37; H108 6.04 6.18 20.05; H109 5.41 5.09 21.31; H110 4.31 6.22 20.51; C111 3.92 5.74 17.36; H112 4.85 6.29 17.56; H113 3.09 6.09 17.98; H114 3.68 6.00 16.32; C115 6.53 3.05 18.24; H116 6.30 2.36 17.43; H117 7.27 3.79 17.92; H118 6.91 2.51 19.11; C119 3.12 2.89 19.49; H120 3.02 2.00 18.87; H121 3.27 2.60 20.53; H122 2.21 3.49 19.42", "the path's end": "Ga51 2.90 1.19 12.87; O54 4.47 1.62 13.88; In59 6.56 1.27 13.61; In63 1.63 2.58 16.11; Ga65 4.70 3.20 14.82; O76 3.74 3.01 16.41; H105 3.69 5.86 16.56; Sn106 4.58 2.80 18.27; C107 4.01 4.58 19.32; H108 4.80 5.33 19.25; H109 3.82 4.34 20.36; H110 3.10 4.98 18.87; C111 4.72 6.17 16.41; H112 5.40 5.39 16.75; H113 4.92 7.08 16.98; H114 4.90 6.35 15.35; C115 6.68 2.46 18.05; H116 6.86 1.73 17.25; H117 7.19 3.40 17.84; H118 7.05 2.06 19.00; C119 3.67 1.05 19.12; H120 3.47 0.30 18.36; H121 4.35 0.65 19.88; H122 2.71 1.30 19.58"}, "run_times": ["search for the step's paths with the learned potential PET-MAD and D3(BJ) (122 atoms): 6,568 s on 16 vCPUs (AMD EPYC).", "first guesses at the step's saddles with the learned potential PET-MAD and D3(BJ) (122 atoms): 519 s on 16 vCPUs (AMD EPYC).", "searches for saddles and their ends with a learned potential, and not DFT, 3 runs (122 atoms): 35 to 190 s each on one shared H100.", "turning groups about their bonds, with no energies: 3 s on 4 vCPUs (AMD EPYC).", "relaxations with a learned potential, and not DFT, 2 runs (117 to 122 atoms): 33 to 48 s each on one shared H100.", "checks of the proposed structures with the learned potential PET-MAD and D3(BJ), 2 runs (122 atoms): 53 to 173 s each on 8 vCPUs (AMD EPYC).", "r²SCAN+rVV10 relaxation in VASP, with the learned potential PET-MAD choosing the steps, 10 runs (105 to 122 atoms): 792 to 4,125 s each on 32 vCPUs (AMD EPYC, Intel Xeon).", "r²SCAN+rVV10 single point in VASP, after a rough start in RPBE, 18 runs (105 to 122 atoms): 635 to 1,585 s each on 32 vCPUs (AMD EPYC, Intel Xeon).", "r²SCAN+rVV10 relaxation of a molecule in VASP, with the learned potential PET-MAD choosing the steps, 3 runs (5 to 17 atoms): 101 to 1,917 s each on 8 vCPUs (AMD EPYC, Intel Xeon).", "r²SCAN+rVV10 single point of a molecule in VASP, after a rough start in RPBE, 5 runs (5 to 17 atoms): 38 to 615 s each on 8 vCPUs (AMD EPYC, Intel Xeon).", "r²SCAN+rVV10 search for saddles and their ends in VASP, with the learned potential PET-MAD choosing the steps (122 atoms): 29,682 s on 32 vCPUs (AMD EPYC).", "search for the lowest product with the learned potential PET-MAD and D3(BJ) (122 atoms): 660 s on 16 vCPUs (AMD EPYC).", "rev-vdW-DF2 single point of a molecule in VASP, after a rough start in RPBE, 2 runs (5 to 17 atoms): 72 to 81 s each on 8 vCPUs (Intel Xeon).", "RPBE single point of a molecule in VASP, after a rough start in RPBE, 2 runs (5 to 17 atoms): 21 to 44 s each on 8 vCPUs (Intel Xeon).", "HSE06-D3(BJ) single point of a molecule in VASP, after a rough start in RPBE, 2 runs (5 to 17 atoms): 39 to 525 s each on 8 vCPUs (Intel Xeon).", "rev-vdW-DF2 single point in VASP, after a rough start in RPBE, 5 runs (105 to 122 atoms): 548 to 968 s each on 16 vCPUs (AMD EPYC, Intel Xeon).", "RPBE single point in VASP, after a rough start in RPBE, 5 runs (105 to 122 atoms): 434 to 483 s each on 16 vCPUs (AMD EPYC, Intel Xeon).", "HSE06-D3(BJ) single point in VASP, after a rough start in RPBE, 5 runs (105 to 122 atoms): 1,148 to 1,705 s each on 32 vCPUs (AMD EPYC, Intel Xeon).", "r²SCAN+rVV10 force constants by finite differences in VASP, 5 runs (105 to 122 atoms): 8,053 to 16,597 s each on 32 vCPUs (AMD EPYC, Intel Xeon).", "r²SCAN+rVV10 force constants by finite differences in VASP, 2 runs (5 to 17 atoms): 1,208 to 5,981 s each on 8 vCPUs (Intel Xeon)."]}